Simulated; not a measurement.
{"case": "Ge in place of Si at the interface of Al(001) on Si(001)", "method": "The results below are calculated by density functional theory, and not measured. Each follows the name of its functional. The learned potential PET-MAD relaxed 178 starting structures. From its lowest, r²SCAN in our DFT code (PAW, 500 eV, Gaussian smearing of 0.1 eV) relaxed 13 to 0.02 eV/Å on a shifted 3×3 k-mesh, and gave the listed sites' values on 6×6. The slab has a dipole correction. Its two ends are held, at the distance that PET-MAD's relaxation or else the clean cell gave, unless r²SCAN's stress across it was over 0.3 GPa and so reset that. HSE06, also in our DFT code, ran on the whole cell at r²SCAN's structures. Its value is its difference from r²SCAN on 4×4, added to r²SCAN's. Taking that on 3×3 instead moves the energies and shifts that are given by up to 0.01 eV. For 3 of HSE06's sites our DFT code warned that a state with a gap or unpaired electrons might lie lower, which wasn't pursued. Band edges are the bulk crystal's in the same functional, placed in the cell by the potential at its atoms. For the lower density, only each region's lowest site, and any undistorted rival of a distorted one, were relaxed again by r²SCAN in a wider cell, with spin where they had it and values on 2×2. The meshes leave a change of under about 0.03 eV between the densities unresolved. A site has spin only where a moment is given. Nothing has spin–orbit coupling.", "check_against_measurements": "This method failed its check against measurements: r²SCAN missed 14 segregation and partition energies at silicides and germanides by 0.46 eV (root mean square), against 0.28 eV for guessing zero, though nearly all of those rest on one study each and about half weren't at equilibrium. Its shifts at the lowest site missed 22 measured changes in the effective barrier, mostly at unknown densities of dopant, by 0.26 eV, against 0.29 eV for guessing no change, and had the right sign for only 11 of the 15 that were 0.1 eV or more. No measurement tested the segregation energy from the semiconductor's interior, which site is lowest, the barriers themselves, or any value in HSE06 or at the lower density.", "numerical_checks": "In 24 cases at contacts, r²SCAN single points in VASP came within 0.08 eV of our DFT code's for one segregation energy each and any shift, and a finer k-mesh moved those by up to 0.04 eV. A longer search found no lower site for that energy but for a form of Se in Si that only a dense sheet can take. A slab thinner by a fifth moved four dopants' energies at one contact by up to 0.07 eV from the semiconductor's interior and 0.13 eV from the metal's.", "limits": "This is one ordered interface at 0 K, with one dopant atom in each cell. It has no steps, dislocations, vacancies, clusters or second phases, which can dominate a real sample, and nothing tests whether so much of the dopant would dissolve.", "interface": "Calculated figures here are r²SCAN's, unless another method is named. Al (fcc, space group Fm-3m, with a = 3.99 Å before straining) is laid with its (001) face on Si(001), and its [1 0 0] direction along the semiconductor's [1 1 0]. The semiconductor has r²SCAN's own lattice, and the contact is strained to fit it, by −3.6% both along that direction and across it. That leaves it under a mean compression of 4.2 GPa, which a relaxed film lacks. That stress raises a dopant's energy inside the contact by about 0.13 eV for each 5 Å³ that it adds, and does the opposite for one that shrinks the crystal. This orientation was picked because it fits a small cell, and needn't be the one in which a real film grows. The Si ends in a plane of 4 Si. The next plane has 4 Al, and the one over it 8 Al. The bonds from the semiconductor to the contact, up to 1.2 times the sum of the covalent radii, are 8 Si–Al of 2.47 Å. The slab has 28 Å of the semiconductor under 14 Å of the contact. The contact's far face is held on the strained crystal's sites, and is bare. Hydrogen closes every bond of the semiconductor's far face. The learned potential PET-MAD searched over where the contact begins and how the two lie, with single atoms of Al added or removed, and r²SCAN relaxed 10 of its lowest structures. The lowest of those was taken. Short anneals with that potential then found no lower arrangement of the same atoms. The search may have missed a lower structure, and kept only abrupt ones, so any mixing or further reaction of the two crystals is left out. The structure wasn't compared with a measured one.", "definitions": "The segregation energy is that of the cell with Ge on the lowest site found at the interface, less that with it on the lowest found in one side's interior, both in place of Si. It is negative where the dopant prefers the interface, which reaches from about 3.7 Å under the boundary to 3.8 Å over it. The boundary is the height at which Si, below, meets Al. The energies in sites count from that lowest site at the interface. Every cell is neutral and has one dopant, so in an interior too the dopants form a sheet. Its carriers can pass to the other side, 1 to 2 nm away, so that reference isn't a bulk crystal's at a set Fermi level. The shift is the doped cell's barrier for electrons less the clean cell's, from the electrostatic potential at the deep atoms of each side, so that it includes any band bending in the first 1 to 2 nm. The barrier for holes changes by as much the other way. A barrier lies between the Fermi level and a band edge of bulk Si, and is negative where the Fermi level is in that band. Ge was also tried in place of Al or as an interstitial, with DFT only where the potential put that near the lowest. Sites that replace different atoms are compared at the chemical potentials that the crystals Si and Al set.", "warnings": ["Some of these results are doubtful; see the notes after them."], "dopant_density_in_1e14_per_cm2": 1.69, "segregation_energy_eV": {"from the interior of Si": {"r2SCAN": -0.19, "HSE06": -0.18}}, "electron_barrier_shift_eV": {"r2SCAN": -0.01, "HSE06": -0.02}, "lowest_site_at_the_interface": {"relaxed_in": "r2SCAN", "place": "the first atomic layer of Si", "sort": "in place of Si", "height_over_the_boundary_A": -0.8, "neighbours": "2 Si at 2.39 Å and 2 Al at 2.49 Å", "replaces_atom": 81}, "barriers_eV": {"r2SCAN": {"clean": {"for electrons": 0.63, "for holes": 0.15}, "doped": {"for electrons": 0.62, "for holes": 0.16}}, "HSE06": {"clean": {"for electrons": 0.87, "for holes": 0.28}, "doped": {"for electrons": 0.85, "for holes": 0.3}}}, "at_a_lower_density_in_r2SCAN": {"dopant_density_in_1e14_per_cm2": 0.42, "segregation_energy_eV": {"from the interior of Si": -0.19}, "electron_barrier_shift_eV": 0.0, "neighbours_at_the_interface": "2 Si at 2.39 Å and 2 Al at 2.50 Å"}, "over_all_sorts_of_site_in_r2SCAN": {"lowest_sort": {"at the interface": "in place of Si", "inside Si": "in place of Si", "inside Al": "in place of Al"}, "segregation_energy_eV": {"from the interior of Si": -0.19, "from the interior of Al": -0.71}, "electron_barrier_shift_eV": -0.01}, "sites": [{"relaxed_in": "r2SCAN", "place": "the interior of Si", "sort": "in place of Si", "height_over_the_boundary_A": -15.7, "neighbours": "4 Si at 2.39 Å", "replaces_atom": 43, "counts_as_the_interface": false, "energy_eV": {"r2SCAN": 0.19, "HSE06": 0.18}}, {"relaxed_in": "r2SCAN", "place": "the sixth atomic layer of Si", "sort": "in place of Si", "height_over_the_boundary_A": -7.6, "neighbours": "4 Si at 2.39 Å", "replaces_atom": 49, "counts_as_the_interface": false, "energy_eV": {"r2SCAN": 0.19}}, {"relaxed_in": "r2SCAN", "place": "the third atomic layer of Si", "sort": "in place of Si", "height_over_the_boundary_A": -3.5, "neighbours": "4 Si at 2.39 to 2.40 Å", "replaces_atom": 79, "counts_as_the_interface": true, "energy_eV": {"r2SCAN": 0.18, "HSE06": 0.17}, "electron_barrier_shift_eV": {"r2SCAN": -0.01, "HSE06": -0.01}}, {"relaxed_in": "r2SCAN", "place": "the second atomic layer of Si", "sort": "in place of Si", "height_over_the_boundary_A": -2.1, "neighbours": "4 Si at 2.39 to 2.40 Å", "replaces_atom": 80, "counts_as_the_interface": true, "energy_eV": {"r2SCAN": 0.19}, "electron_barrier_shift_eV": {"r2SCAN": -0.02}}, {"relaxed_in": "r2SCAN", "place": "the first atomic layer of Si", "sort": "in place of Si", "height_over_the_boundary_A": -0.8, "neighbours": "2 Si at 2.39 Å and 2 Al at 2.49 Å", "replaces_atom": 81, "counts_as_the_interface": true, "energy_eV": {"r2SCAN": 0.0, "HSE06": 0.0}, "electron_barrier_shift_eV": {"r2SCAN": -0.01, "HSE06": -0.02}}, {"relaxed_in": "r2SCAN", "place": "the first atomic layer of Al", "sort": "in place of Al", "height_over_the_boundary_A": 0.8, "neighbours": "2 Si at 2.43 to 2.44 Å and 4 Al at 2.66 to 2.82 Å", "replaces_atom": 87, "counts_as_the_interface": true, "energy_eV": {"r2SCAN": 0.04}, "electron_barrier_shift_eV": {"r2SCAN": -0.02}}, {"relaxed_in": "r2SCAN", "place": "the interior of Al", "sort": "in place of Al", "height_over_the_boundary_A": 7.0, "neighbours": "12 Al at 2.73 to 3.02 Å", "replaces_atom": 117, "counts_as_the_interface": false, "energy_eV": {"r2SCAN": 0.71}}, {"relaxed_in": "r2SCAN", "place": "the interior of Al", "sort": "in place of Al", "height_over_the_boundary_A": 9.0, "neighbours": "12 Al at 2.72 to 2.90 Å", "replaces_atom": 118, "counts_as_the_interface": false, "energy_eV": {"r2SCAN": 0.72}}], "change_in_an_electrons_potential_energy": {"about": "In r²SCAN, with the dopant on that lowest site: the median over the other atoms in slices of 4 Å, against the deep atoms of Si.", "height_over_the_boundary_A": [-29, -25, -21, -18, -15, -11, -6, -2, 2, 6, 10, 14], "eV": [0.0, 0.0, 0.0, 0.0, 0.0, 0.0, 0.0, 0.0, 0.01, 0.01, 0.01, 0.01]}, "structures": {"about": "Cartesian positions in Å, both relaxed in r²SCAN. The doped one has the lowest site at the interface, and began from PET-MAD's relaxed structure. Atoms count from 1.", "cell": [[7.6993, 0.0, 0.0], [0.0, 7.6993, 0.0], [0.0, 0.0, 58.7949]], "boundary_z": 37.15, "held_atoms": [1, 2, 9, 10, 17, 18, 25, 26, 33, 34, 35, 36, 37, 38, 39, 40, 120, 121, 125, 126, 130, 131, 135, 136, 140, 141, 145, 146, 150, 151, 155, 156], "clean": ["Si 3.554 3.855 7.652", "Si 3.903 5.779 8.937", "Si 5.823 1.931 10.297", "Si 5.786 3.855 11.657", "Si 0.012 0.006 13.018", "Si 0.014 1.931 14.380", "Si 1.939 5.780 15.741", "Si 1.939 0.006 17.103", "Si 3.555 0.004 7.651", "Si 3.902 1.929 8.937", "Si 5.823 5.780 10.297", "Si 5.786 0.006 11.657", "Si 0.012 3.856 13.018", "Si 0.014 5.780 14.379", "Si 1.939 1.931 15.741", "Si 1.939 3.855 17.103", "Si 7.404 3.855 7.652", "Si 0.053 5.780 8.937", "Si 1.974 1.931 10.297", "Si 1.937 3.856 11.657", "Si 3.861 0.006 13.018", "Si 3.864 1.931 14.380", "Si 5.789 5.780 15.741", "Si 5.788 0.006 17.103", "Si 7.404 0.006 7.652", "Si 0.053 1.931 8.937", "Si 1.973 5.780 10.297", "Si 1.936 0.006 11.657", "Si 3.861 3.856 13.018", "Si 3.864 5.780 14.380", "Si 5.789 1.931 15.741", "Si 5.788 3.856 17.103", "H 2.081 3.857 7.451", "H 4.120 3.857 6.278", "H 2.081 0.005 7.449", "H 4.121 0.006 6.278", "H 0.270 3.855 6.278", "H 5.930 3.857 7.451", "H 5.930 0.009 7.452", "H 0.269 0.007 6.278", "Si 3.864 3.855 18.464", "Si 3.864 5.780 19.826", "Si 5.788 1.931 21.188", "Si 5.788 3.856 22.549", "Si 0.014 0.006 23.911", "Si 0.014 1.931 25.272", "Si 1.939 5.780 26.633", "Si 1.939 0.006 27.994", "Si 3.863 3.856 29.355", "Si 3.864 0.006 18.464", "Si 3.864 1.931 19.826", "Si 5.788 5.781 21.188", "Si 5.788 0.006 22.549", "Si 0.014 3.856 23.911", "Si 0.014 5.781 25.272", "Si 1.939 1.931 26.633", "Si 1.939 3.856 27.994", "Si 3.863 0.006 29.355", "Si 0.014 3.856 18.464", "Si 0.014 5.780 19.826", "Si 1.939 1.931 21.188", "Si 1.939 3.856 22.549", "Si 3.863 0.006 23.911", "Si 3.863 1.931 25.272", "Si 5.788 5.780 26.633", "Si 5.788 0.006 27.994", "Si 0.014 3.856 29.355", "Si 0.014 0.006 18.464", "Si 0.014 1.931 19.826", "Si 1.939 5.780 21.188", "Si 1.939 0.006 22.549", "Si 3.863 3.856 23.911", "Si 3.863 5.781 25.272", "Si 5.788 1.931 26.633", "Si 5.788 3.856 27.994", "Si 0.014 0.006 29.355", "Si 3.863 5.781 30.716", "Si 5.788 1.931 32.077", "Si 5.788 3.856 33.435", "Si 0.014 0.006 34.800", "Si 0.014 1.931 36.151", "Si 3.863 1.931 30.716", "Si 5.788 5.781 32.077", "Si 5.788 0.006 33.435", "Si 0.014 3.856 34.800", "Si 0.014 5.781 36.151", "Al 5.788 1.931 37.675", "Al 3.863 1.932 39.678", "Al 1.939 1.932 41.800", "Al 1.939 0.007 39.633", "Al 0.014 0.007 41.748", "Al 5.788 5.781 37.675", "Al 3.863 5.781 39.678", "Al 1.939 5.781 41.800", "Al 1.938 3.856 39.633", "Al 0.014 3.856 41.748", "Si 0.014 5.780 30.716", "Si 1.939 1.931 32.077", "Si 1.939 3.856 33.435", "Si 3.863 0.006 34.800", "Si 3.863 1.931 36.151", "Si 0.014 1.931 30.716", "Si 1.939 5.781 32.077", "Si 1.939 0.006 33.435", "Si 3.863 3.856 34.800", "Si 3.863 5.781 36.151", "Al 1.938 1.931 37.675", "Al 0.014 1.931 39.678", "Al 5.788 1.932 41.800", "Al 5.788 0.007 39.633", "Al 3.863 0.007 41.748", "Al 1.938 5.781 37.675", "Al 0.014 5.781 39.678", "Al 5.788 5.781 41.800", "Al 5.788 3.856 39.633", "Al 3.863 3.856 41.748", "Al 3.863 1.932 43.918", "Al 1.938 1.932 45.996", "Al 0.014 1.932 48.090", "Al 5.788 1.932 50.223", "Al 3.859 1.932 52.295", "Al 1.939 0.007 43.880", "Al 0.014 0.007 45.993", "Al 5.788 0.007 48.079", "Al 3.863 0.007 50.223", "Al 1.935 0.007 52.295", "Al 3.863 5.781 43.918", "Al 1.938 5.781 45.996", "Al 0.014 5.781 48.090", "Al 5.788 5.782 50.223", "Al 3.859 5.782 52.295", "Al 1.939 3.857 43.880", "Al 0.014 3.857 45.993", "Al 5.788 3.857 48.079", "Al 3.863 3.857 50.223", "Al 1.935 3.857 52.295", "Al 0.014 1.932 43.918", "Al 5.788 1.932 45.996", "Al 3.863 1.932 48.090", "Al 1.938 1.932 50.223", "Al 0.010 1.932 52.295", "Al 5.788 0.007 43.880", "Al 3.863 0.007 45.993", "Al 1.939 0.007 48.079", "Al 0.013 0.007 50.223", "Al 5.784 0.007 52.295", "Al 0.014 5.781 43.918", "Al 5.788 5.781 45.996", "Al 3.863 5.781 48.090", "Al 1.938 5.782 50.223", "Al 0.010 5.782 52.295", "Al 5.788 3.857 43.880", "Al 3.863 3.857 45.993", "Al 1.939 3.857 48.079", "Al 0.013 3.857 50.223", "Al 5.784 3.857 52.295"], "doped": ["Si 3.554 3.855 7.590", "Si 3.903 5.779 8.875", "Si 5.823 1.931 10.236", "Si 5.786 3.856 11.598", "Si 0.011 0.006 12.960", "Si 0.014 1.931 14.323", "Si 1.938 5.781 15.686", "Si 1.938 0.007 17.048", "Si 3.555 0.004 7.590", "Si 3.902 1.929 8.875", "Si 5.823 5.780 10.236", "Si 5.786 0.006 11.598", "Si 0.011 3.856 12.960", "Si 0.013 5.781 14.323", "Si 1.938 1.931 15.685", "Si 1.938 3.856 17.048", "Si 7.404 3.855 7.590", "Si 0.053 5.780 8.875", "Si 1.973 1.931 10.236", "Si 1.936 3.856 11.598", "Si 3.861 0.006 12.960", "Si 3.863 1.931 14.323", "Si 5.788 5.781 15.686", "Si 5.788 0.007 17.049", "Si 7.404 0.006 7.590", "Si 0.053 1.931 8.875", "Si 1.973 5.781 10.236", "Si 1.936 0.006 11.598", "Si 3.861 3.856 12.960", "Si 3.863 5.781 14.323", "Si 5.788 1.932 15.686", "Si 5.787 3.856 17.049", "H 2.081 3.857 7.389", "H 4.120 3.857 6.217", "H 2.081 0.005 7.387", "H 4.121 0.006 6.217", "H 0.270 3.855 6.216", "H 5.930 3.857 7.389", "H 5.930 0.009 7.390", "H 0.269 0.007 6.217", "Si 3.863 3.856 18.412", "Si 3.862 5.781 19.775", "Si 5.787 1.932 21.137", "Si 5.787 3.857 22.500", "Si 0.012 0.007 23.863", "Si 0.012 1.932 25.224", "Si 1.937 5.782 26.589", "Si 1.936 0.008 27.950", "Si 3.861 3.855 29.311", "Si 3.863 0.007 18.412", "Si 3.862 1.932 19.775", "Si 5.787 5.781 21.137", "Si 5.787 0.007 22.500", "Si 0.012 3.858 23.863", "Si 0.012 5.782 25.226", "Si 1.936 1.932 26.587", "Si 1.936 3.856 27.950", "Si 3.861 0.010 29.311", "Si 0.013 3.856 18.411", "Si 0.013 5.781 19.774", "Si 1.937 1.932 21.138", "Si 1.937 3.857 22.500", "Si 3.862 0.007 23.863", "Si 3.862 1.932 25.225", "Si 5.786 5.782 26.589", "Si 5.786 0.009 27.950", "Si 0.011 3.856 29.314", "Si 0.013 0.007 18.411", "Si 0.013 1.932 19.775", "Si 1.938 5.782 21.137", "Si 1.937 0.007 22.501", "Si 3.862 3.857 23.863", "Si 3.861 5.782 25.226", "Si 5.787 1.933 26.587", "Si 5.787 3.856 27.950", "Si 0.011 0.008 29.314", "Si 3.862 5.782 30.668", "Si 5.785 1.932 32.042", "Si 5.783 3.861 33.396", "Si 0.011 -0.017 34.753", "Ge 0.012 1.932 36.138", "Si 3.861 1.932 30.677", "Si 5.782 5.783 32.033", "Si 5.782 0.004 33.396", "Si 0.011 3.879 34.752", "Si 0.012 5.781 36.125", "Al 5.758 1.929 37.678", "Al 3.862 1.932 39.691", "Al 1.935 1.932 41.795", "Al 1.938 0.005 39.622", "Al 0.013 0.006 41.739", "Al 5.786 5.784 37.656", "Al 3.862 5.781 39.667", "Al 1.937 5.781 41.790", "Al 1.938 3.858 39.624", "Al 0.012 3.857 41.739", "Si 0.011 5.782 30.675", "Si 1.936 1.932 32.041", "Si 1.939 3.861 33.395", "Si 3.860 0.003 34.768", "Si 3.861 1.933 36.112", "Si 0.011 1.932 30.678", "Si 1.940 5.782 32.033", "Si 1.939 0.004 33.396", "Si 3.861 3.862 34.768", "Si 3.861 5.782 36.128", "Al 1.965 1.934 37.679", "Al 0.012 1.932 39.665", "Al 5.789 1.931 41.796", "Al 5.786 0.005 39.625", "Al 3.862 0.005 41.745", "Al 1.936 5.779 37.656", "Al 0.012 5.781 39.665", "Al 5.787 5.781 41.790", "Al 5.786 3.858 39.621", "Al 3.863 3.858 41.745", "Al 3.862 1.932 43.913", "Al 1.938 1.932 45.991", "Al 0.013 1.932 48.088", "Al 5.788 1.932 50.223", "Al 3.859 1.932 52.295", "Al 1.937 0.007 43.873", "Al 0.013 0.008 45.989", "Al 5.788 0.007 48.077", "Al 3.863 0.007 50.223", "Al 1.935 0.007 52.295", "Al 3.862 5.781 43.912", "Al 1.937 5.782 45.990", "Al 0.013 5.782 48.087", "Al 5.788 5.782 50.223", "Al 3.859 5.782 52.295", "Al 1.937 3.857 43.874", "Al 0.013 3.856 45.989", "Al 5.788 3.857 48.077", "Al 3.863 3.857 50.223", "Al 1.935 3.857 52.295", "Al 0.013 1.932 43.912", "Al 5.787 1.932 45.991", "Al 3.863 1.932 48.087", "Al 1.938 1.932 50.223", "Al 0.010 1.932 52.295", "Al 5.788 0.007 43.873", "Al 3.862 0.007 45.989", "Al 1.938 0.007 48.077", "Al 0.013 0.007 50.223", "Al 5.784 0.007 52.295", "Al 0.013 5.781 43.911", "Al 5.788 5.782 45.991", "Al 3.863 5.782 48.088", "Al 1.938 5.782 50.223", "Al 0.010 5.782 52.295", "Al 5.788 3.857 43.874", "Al 3.862 3.857 45.989", "Al 1.938 3.857 48.077", "Al 0.013 3.857 50.223", "Al 5.784 3.857 52.295"]}, "notes_on_the_results": {"warnings": ["In r²SCAN the fit leaves Al under a mean pressure of 4.2 GPa, which can move a misfitting dopant's energy there by tenths of an eV from a relaxed film's."]}, "run_times": ["r²SCAN relaxation in our DFT code, 15 runs (156 to 157 atoms): 77 to 127 s each on 16 vCPUs (AMD EPYC).", "search of the dopant's sites with the learned potential PET-MAD (156 atoms): 541 s on 16 vCPUs (AMD EPYC).", "r²SCAN single point in our DFT code, 22 runs (1 to 156 atoms): 3 to 279 s each on 16 vCPUs (AMD EPYC).", "HSE06 single point in our DFT code, 4 runs (156 atoms): 202 to 599 s each on 32 vCPUs (AMD EPYC).", "HSE06 single point in our DFT code, 4 runs (156 atoms): 255 to 363 s each on 16 vCPUs (AMD EPYC).", "r²SCAN relaxation in our DFT code, 7 runs (624 atoms): 364 to 748 s each on 60 vCPUs (Intel Xeon).", "r²SCAN single point in our DFT code, 3 runs (624 atoms): 280 to 403 s each on 32 vCPUs (AMD EPYC).", "r²SCAN band edges of a bulk crystal in our DFT code, 2 runs (2 atoms): 5 s each on 16 vCPUs (AMD EPYC).", "HSE06 band edges of a bulk crystal in our DFT code (2 atoms): 7 s on 16 vCPUs (AMD EPYC)."]}